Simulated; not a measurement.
{"formula": "Au3SbTe", "space_group": "R3m", "property": "Bader charges", "method": {"name": "r²SCAN+rVV10, with Bader's analysis of the density", "program": "our DFT code", "known_error": "In our tests on over 100 crystals, our DFT code's and VASP's mean charges of an element differed by 0.01 e in the median, and by about 0.3 e at most, in perchlorates, where our DFT code's match a calculation with all the electrons."}, "notes": ["A Bader charge is not an oxidation state: in a salt it's usually smaller, and in an alloy it also counts how the atoms share the space.", "Our own script averages the atoms' charges, and gives any maximum of the density on a bond between two like atoms of a non-metal or metalloid to those atoms.", "Electrons between the atoms, as in an electride, count as an atom's unless the density has a maximum there.", "The values leave out spin–orbit coupling."], "values": {"mean_charges_e": {"Au": -0.26, "Sb": 0.66, "Te": 0.12}, "mean_basin_volumes_Å3": {"Au": 27.7, "Sb": 24.7, "Te": 29.2}}, "structure": {"cell": {"a": 8.464, "c": 6.621}, "sites": [["Au", "9b", 0.1657, 0.8343, 0], ["Sb", "3a", 0, 0, 0.4386], ["Te", "3a", 0, 0, 0.8608]], "relaxed_in": "r²SCAN+rVV10", "starting_structure": "a calculated one from the Alexandria database"}, "ground_state": {"method": "r²SCAN+rVV10", "program": "our DFT code", "energy_above_hull_meV_per_atom": 131, "magnetic_order": "none"}, "run_times": {"this_property": ["Our DFT code, r²SCAN+rVV10 single point with Bader charges (5 atoms, 9×9×9 k-mesh): 27 s on 4 vCPUs (AMD EPYC)."]}}